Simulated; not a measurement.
{"formula": "Ti2Cu3", "space_group": "P4/nmm", "property": "surface energy and work function", "of": {"face": "(0 0 1)", "termination": "Cu, with Ti at 1.41 Å, Cu at 2.79 Å, Cu at 4.06 Å and Ti at 5.49 Å beneath it as cut"}, "method": {"name": "r²SCAN on a slab", "program": "dft", "known_error": "In our r²SCAN tests on four faces of Fe and Ni, work functions were 0.25 to 1.0 eV too low, and Fe's mean surface energy matched measurement; other magnets' are untested."}, "notes": ["The slab was started in the crystal's magnetic order, and no other was tried at the face.", "The surface stress is rough: in our test on one face of a metal, it went from 0.8 to 1.9 N/m with the mesh and the thickness.", "The moments are sizes, for each element's outermost atoms, however deep those lie. Each is within a sphere whose radius is about 0.4 of its atom's shortest bond, so a change in that bond at the face changes the value by that alone.", "The cut breaks 41.1 Cu–Cu (2.53 Å) and 20.6 Ti–Cu (2.65 Å) bonds per nm², for the two new faces together.", "The slab is bare and stoichiometric. A learned potential (PET-OMat) chose its cut and starting positions, from which r²SCAN relaxed it. A reconstruction may have been missed, and no other thickness was tried.", "The remaining notes are on the crystal's structure and ground state.", "r²SCAN can give a metal moments that are too large, or that the real one lacks, and can choose the wrong order."], "caution": "The crystal's structure or ground state is in some doubt; see the notes after the results.", "values": {"surface_energy_J_per_m2": 2.25, "work_function_eV": 4.68, "tensile_surface_stress_averaged_over_directions_N_per_m": 3.3, "outer_atoms_move_out_from_slab_middle_A": {"Cu": 0.03}, "moment_within_spheres_of_topmost_atoms_μB": {"Ti": 0.45}, "their_moment_within_spheres_in_the_crystal_μB": {"Ti": 0.41}}, "structure": {"origin_choice": 2, "cell": {"a": 3.119, "c": 13.92}, "sites": [["Ti", "2c", 0.25, 0.25, 0.0609], ["Ti", "2c", 0.25, 0.25, 0.6459], ["Cu", "2c", 0.25, 0.25, 0.2549], ["Cu", "2c", 0.25, 0.25, 0.4556], ["Cu", "2c", 0.25, 0.25, 0.8357]], "relaxed_in": "r²SCAN", "starting_structure": "a measured one from the Crystallography Open Database", "slab": {"atoms": 20, "thickness_A": 27.8, "surface_cell": {"a": 3.12, "b": 3.12, "gamma": 90.0}}}, "ground_state": {"method": "r²SCAN", "program": "dft", "energy_above_hull_meV_per_atom": 2, "magnetic_order": "antiferromagnetic"}, "notes_on_the_results": {"notes": ["The remaining notes are on the crystal's structure and ground state.", "Learned potentials relaxed some other structures of this formula and put them higher, and DFT didn't calculate them, so one may still be lower."]}, "run_times": {"this_property": ["The learned potential PET-OMat, first guess at the structure, which DFT may not use (20 atoms): 9 s on 4 vCPUs (AMD EPYC).", "The learned potential PET-OMat, screening and relaxations of candidate slabs, 3 runs (at most 96 atoms): from 31 s (1 face) to 90 s (7 faces) on 16 vCPUs, summing to 2.8 min.", "r²SCAN relaxation in a fixed cell (20 atoms, 144 k-points, spin-polarised, cell with vacuum, 3 steps): 3.0 min on 16 vCPUs (AMD EPYC).", "r²SCAN relaxation in a fixed cell, 3 runs (80 atoms, 24 k-points, spin-polarised, cell with vacuum): from 21 min (4 steps) to 49 min (5 steps) on 32 vCPUs (AMD EPYC), summing to 1.7 h.", "r²SCAN single point, 4 runs (20 atoms, spin-polarised): from 66 s (972 k-points) to 5.6 min (324 k-points, cell with vacuum) on 16 vCPUs, summing to 13 min.", "r²SCAN single point, 3 runs (80 atoms, 36 k-points, spin-polarised, cell with vacuum): 38 to 77 min each on 32 vCPUs, summing to 2.8 h.", "Together these used 151 vCPU-hours.", "These runs were for 4 cuts of its faces together."]}}